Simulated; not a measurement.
{"formula": "NbW3Mo8", "space_group": "Cmmm", "property": "orbital make-up of the electronic states", "method": {"name": "r²SCAN, with Löwdin's projections of the states", "program": "our DFT code", "known_error": "In our tests on 61 crystals, our DFT code and VASP agreed within 0.05 eV on a centre and 1 point on a share nine times in ten, but another choice of orbitals often changes a share by 10 to 60% of itself, and typically moves a centre by 0.1 eV, or by 0.3 for an early metal's d and 0.7 for a metal's p."}, "notes": ["Our DFT code projects the states on free atoms' orbitals, made orthogonal by Löwdin's method, and our own script averages over energy, so counts and shares are approximate.", "A shell's centre is the mean energy of the middle 80% of its filled states, over all its element's atoms, and its marks are the means around their 10% and 90% points. Its count includes its share of the bonds, so a formally empty shell has one too.", "Energies are from the Fermi level, and states are counted down to −17 eV. A shell may have gaps between its marks, so its centre is a mean and needn't be a level. Weight in a distant band can pull a mark far out, and the centre too.", "Densities of states are of both spins, and are converged to about 5%, except beside narrow peaks and in dips. Those at the Fermi level are averaged over about 0.1 eV, so beside a steep edge they take in its tail.", "The rest of the states lies in shells that aren't named, such as most elements' outer s, or in no orbital, as between the atoms. Most metals' empty p shells aren't projected on, so their neighbours' counts and shares take in part of that weight.", "These states are calculated without spin–orbit coupling, which would split W 5d."], "values": {"filled_shells": {"Nb 4d": {"electrons_per_atom": 4.1, "centre_eV": -2.64, "lower_mark_eV": -4.5, "upper_mark_eV": -0.9}, "W 5d": {"electrons_per_atom": 4.9, "centre_eV": -3.12, "lower_mark_eV": -5.1, "upper_mark_eV": -1.2}, "Mo 4d": {"electrons_per_atom": 5.2, "centre_eV": -2.87, "lower_mark_eV": -4.7, "upper_mark_eV": -1.1}}, "states_at_the_fermi_level_per_eV_per_atom": 0.47, "mean_states_per_eV_per_atom_in_ranges_from_the_fermi_level": {"−1.5 to 0 eV": 0.63, "−0.3 to 0 eV": 0.46, "0 to 0.3 eV": 0.54, "0 to 1.5 eV": 0.82}, "shares_at_the_fermi_level_percent": {"Mo 4d": 60, "W 5d": 19, "Nb 4d": 7, "the rest": 15}, "states_at_the_fermi_level_per_eV_per_atom_of_its_element": {"Nb 4d": 0.4, "W 5d": 0.35, "Mo 4d": 0.42}}, "structure": {"cell": {"a": 4.473, "b": 9.504, "c": 8.964}, "sites": [["Nb", "2a", 0, 0, 0], ["W", "2d", 0, 0, 0.5], ["W", "4j", 0, 0.3332, 0.5], ["Mo", "4i", 0, 0.3315, 0], ["Mo", "4l", 0, 0.5, 0.2508], ["Mo", "8n", 0, 0.1673, 0.2522]], "relaxed_in": "r²SCAN", "starting_structure": "a calculated one from the Alexandria database"}, "ground_state": {"method": "r²SCAN", "program": "our DFT code", "energy_above_hull_meV_per_atom": 11, "magnetic_order": "none"}, "notes_on_the_results": {"notes": ["Within 1.5 eV of the Fermi level the density of states, per eV and atom and averaged over about 0.1 eV, is highest (1.39) at the lower end of that range. Within 1.5 eV of the Fermi level it is lowest (0.43) at −0.70 eV."]}, "run_times": {"this_property": ["Our DFT code, r²SCAN single point with density of states (12 atoms, 324 k-points, 2,048-point k-mesh for the density of states): 40 s on 16 vCPUs (AMD EPYC)."]}}